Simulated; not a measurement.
{"fragment": "Co(tmeda)(C2H5)Cl", "formula": "CoC8H21N2Cl", "abbreviations": {"tmeda": "tetramethylethylenediamine, C6H16N2"}, "face": "CoAl(110)", "about": "Part of a network of reactions for the thermal atomic layer deposition of CoAl on itself. The slab was cut from the crystal at rev-vdW-DF2's lattice (a = 2.839 Å), and is 6.2 Å thick, with its lowest 50% of atoms held and Al and Co outermost. It's the face that NiAl and RhAl have lowest in rev-vdW-DF2, and its surface energy is 5% above that of CoAl's own lowest, (210), at the middle of the film's range of chemical potentials. In rev-vdW-DF2's tests of this slab with Cl, CO and an adatom, a finer k-mesh than the energies' moved an energy of adsorption by up to 0.02 eV (0.8%), a wider cell (where the site was the same) by 0.006 eV (0.3%), and more held layers by 0.04 eV (1.9%), where the percentages are of those energies' mean size. The clean slab has no moment in rev-vdW-DF2, but r²SCAN+rVV10 has a magnetic state that is 41 meV an atom lower, which isn't used.", "method": "Plane-wave PAW DFT. rev-vdW-DF2 made the structures and vibrations, from starts that learned potentials proposed, and r²SCAN+rVV10, optB88-vdW and RPBE are single points on those structures. optB88-vdW is close kin to rev-vdW-DF2, so their agreement shows little, and RPBE has no dispersion, so it binds large fragments too weakly. A star marks what is adsorbed. Each fragment is alone in its cell on a clean face, where a film that grows is crowded and rough. Energies are electronic, with no zero-point energy unless they say so. The slab is Al56Co56, with its lowest 56 atoms held, in a cell of 1.60 nm² by 25 Å, with a dipole correction. Its k-mesh is 2×2 shifted for structures and 2×2 shifted for energies, which are extrapolated from a Gaussian smearing of 0.2 eV. Each energy had a search for lower electronic states. rev-vdW-DF2's also tested for a magnet, and the other methods have spin only where it found one. Free molecules and solids were relaxed in rev-vdW-DF2 too, in cells and meshes of their own, and each method has one cutoff for them and the slab. Atoms count as bonded within 1.22 times the sum of their covalent radii plus 0.1 Å, and hollows of different stacking aren't told apart. Wavenumbers are with the slab held still, so by the reduced mass the stretch of a bond to one of its atoms is too low, by up to about half where that atom is much the lighter.", "search": "The learned potential PET-MAD relaxed 112 starts, which were made by docking it at random sites. It then tried 96 changes to the lowest. Another learned potential relaxed 144 more starts. DFT relaxed 5 of the proposed structures.", "known_errors": ["Against 9 binding energies of H, O and small molecules on Ru, Rh and Ir, derived from measurements, the mean absolute error was 0.33 eV (29% of the mean size) in rev-vdW-DF2, 0.49 (43%) in r²SCAN+rVV10, 0.33 (29%) in optB88-vdW and 0.29 (25%) in RPBE. In rev-vdW-DF2, all of them were too strong. RPBE's error is mostly that of NH₃ and two alkanes, which it binds too weakly or not at all. In rev-vdW-DF2, 7 differences between them of over 0.2 eV (0.61 on average) were 25% off, and 100% had the right sign. So rev-vdW-DF2 missed our pass mark (0.2 eV and 25%, with differences under 50% off and 85% right in sign). Trends between faces are barely tested. No measured case had a halogen, a precursor or a large ligand, or was on Mo or a compound.", "In all 26 whole reactions that were checked against tabulated enthalpies (of metal halides, carbonyls and RuO₄), all four methods put the way from the gaseous precursor to the film too far uphill, by a mean 1.6 to 1.9 eV a molecule (47% to 57% of the mean size). Their spread doesn't show this error, and how it's shared among the steps is unknown.", "A random 75 early fragments were searched again, about three times as hard and from another seed. In rev-vdW-DF2 that found a state over 0.1 eV lower (3% of a mean formation energy) in 6 of them, by at most 0.8 eV. The larger ones among them had had about 50 to 65 starts on PET-MAD, where later ones have 112."], "first_starts_that_became_something_else_on_PET-MAD": {"Co(CH3CH)(tmeda)* + Cl* + H*": 11, "Co(tmeda)(C2H5)* + Cl*": 9, "Co(CH3CH)(tmeda)Cl* + H*": 3, "Co(tmeda)Cl* + C2H5*": 1, "others": 1}, "formation_energy_eV": {"reaction": "Co(solid) + 8 CH4(g) + 2 NH3(g) + HCl(g) → Co(tmeda)(C2H5)Cl* + 9 H2(g)", "rev-vdW-DF2": 5.57, "optB88-vdW": 5.43, "RPBE": 9.64, "range": "4.21 eV, 61% of their mean size (0.14 eV without RPBE)", "signs": "agree"}, "in_rev-vdW-DF2": {"bonded": "Co to 2 Al and 1 Co; C to 1 Co; H to 1 Co (×2); Cl to 1 Al and 2 Co", "bonds_to_the_slab_Å": {"Co1–Al(s)": [2.4, 2.46], "Co1–Co(s)": [2.68], "C2–Co(s)": [2.17], "H4–Co(s)": [1.65], "H7–Co(s)": [1.77], "Cl33–Co(s)": [2.29, 2.3], "Cl33–Al(s)": [2.72]}, "own_bonds_Å": {"Co1–C2": 1.95, "C2–H4": 1.21, "C2–C5": 1.52, "C5–H7": 1.15, "Co1–N13": 2.21, "C9–N13": 1.48, "N13–C14": 1.49, "N13–C18": 1.49, "C18–C21": 1.52, "C21–N24": 1.47, "N24–C25": 1.47, "N24–C29": 1.47, "Co1–Cl33": 2.38}, "bader_charge_e": -0.9, "bader_charges_e": {"Co1": -0.01, "C2": -0.28, "C5": -0.02, "C9": 0.31, "N13": -0.92, "C14": 0.28, "C18": 0.3, "C21": 0.34, "N24": -0.94, "C25": 0.32, "C29": 0.31, "Cl33": -0.61}, "work_function_eV": {"clean": 5.01, "with_it": 3.52}, "d_band_centre_of_the_bonded_atoms_when_clean_eV": -0.72, "moment_of_the_cell_μB": 1.58, "largest_move_of_a_slab_atom_Å": 0.23, "wavenumbers_cm-1": "52 59 70 72 93 101 119 125 149 172 175 183 201 206 220 242 247 260 269 277 293 314 339 356 361 393 424 435 448 457 465 495 566 637 765 778 840 912 925 941 978 989 1002 1015 1026 1056 1058 1077 1085 1106 1137 1159 1166 1192 1220 1238 1262 1270 1281 1337 1366 1388 1389 1391 1411 1420 1422 1425 1431 1435 1441 1442 1446 1453 1458 1468 1492 1564 1858 2393 2828 2849 2856 2887 2891 2897 2903 2916 2957 2966 2977 2989 2991 3006 3009 3011 3047 3058 3063", "structure_Å": "Co1 0.00 0.00 1.86; C2 -1.63 1.05 2.09; H3 -1.27 1.51 3.03; H4 -1.70 2.10 1.51; C5 -3.06 0.59 2.30; H6 -3.78 1.43 2.28; H7 -3.42 -0.25 1.60; H8 -3.23 0.09 3.27; C9 -1.40 -1.31 4.28; H10 -2.07 -1.76 3.54; H11 -1.77 -0.32 4.56; H12 -1.38 -1.95 5.18; N13 -0.04 -1.22 3.70; C14 0.39 -2.62 3.47; H15 0.34 -3.19 4.41; H16 -0.28 -3.08 2.73; H17 1.41 -2.65 3.08; C18 0.87 -0.60 4.71; H19 0.71 -1.11 5.68; H20 1.90 -0.83 4.40; C21 0.69 0.90 4.89; H22 -0.37 1.14 5.05; H23 1.22 1.20 5.82; N24 1.17 1.67 3.74; C25 2.64 1.75 3.72; H26 3.09 0.75 3.73; H27 2.96 2.27 2.81; H28 3.01 2.32 4.60; C29 0.65 3.04 3.75; H30 0.98 3.56 2.83; H31 1.02 3.61 4.63; H32 -0.45 3.05 3.78; Cl33 2.26 -0.72 1.72; Al(s) -1.18 -0.95 -0.01; Al(s) 1.13 0.93 -0.11; Co(s) -1.20 1.55 0.03; Co(s) -3.52 -0.02 -0.15; Co(s) 3.43 -0.07 -0.15; Co(s) 1.20 -1.63 -0.10"}, "doubts": ["Some of these results are doubtful; see the notes after them."], "notes_on_the_results": {"doubts": ["It has a moment, but r²SCAN+rVV10 would make the whole slab a magnet. So that method ran without spin, and its energy includes rev-vdW-DF2's change with spin, of -0.07 eV.", "It had the program's warning on its electronic state: unconfirmed state.", "The solid metal has r²SCAN+rVV10's own change with spin, which is larger than rev-vdW-DF2's. So no energy against it is given in that method where the surface takes rev-vdW-DF2's.", "In DFT 4 of its 5 starts didn't stay whole, and the lowest of those became Co(CH3CH)(tmeda)* + Cl* + H*, so this minimum may be a high and short-lived one, whose energy is no guide to how strongly the face binds it."]}, "run_times": ["a search for a fragment's poses with the learned potential PET-MAD (145 atoms): 1,935 s on 16 vCPUs (Intel Xeon).", "relaxations with a learned potential, and not DFT (145 atoms): 43 s on one shared H100.", "rev-vdW-DF2 relaxation of a slab, 6 runs (112 to 145 atoms): 90 to 3,684 s each on 16 vCPUs (AMD EPYC, Intel Xeon).", "rev-vdW-DF2 single point on a slab, with a search for lower electronic states, 4 runs (112 to 145 atoms): 39 to 1,144 s each on 16 vCPUs (AMD EPYC, Intel Xeon).", "r²SCAN+rVV10 single point on a slab, with a search for lower electronic states, 2 runs (112 to 145 atoms): 164 to 229 s each on 16 vCPUs (AMD EPYC).", "optB88-vdW single point on a slab, with a search for lower electronic states, 2 runs (112 to 145 atoms): 59 to 2,031 s each on 16 vCPUs (AMD EPYC).", "RPBE single point on a slab, with a search for lower electronic states, 2 runs (112 to 145 atoms): 37 to 1,062 s each on 16 vCPUs (AMD EPYC).", "rev-vdW-DF2 force constants of an adsorbate by finite differences in the DFT code, 6 runs (145 atoms): 1,348 to 4,025 s each on 16 vCPUs (AMD EPYC, Intel Xeon)."]}